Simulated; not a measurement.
{"formula": "NaBaPdH3", "space_group": "P6_3/mmc", "property": "band gap under pressure", "method": {"name": "r²SCAN, from cells of slightly less and more volume with the shape and atoms relaxed, at 0 K", "program": "dft", "known_error": "In our tests of r²SCAN on nine mostly stiff crystals without moments, the gap's dE/d ln V was on average 1.0 eV from the measured one and its dE/dP 7 meV per GPa, though a soft crystal's error per GPa can be many times that."}, "notes": ["The remaining notes are on the crystal's structure and ground state.", "The gap in r²SCAN is typically 20 to 30% too narrow, by our tests."], "structure": {"cell": {"a": 6.066, "c": 6.055}, "sites": [["Na", "2a", 0, 0, 0], ["Ba", "2c", "1/3", "2/3", 0.25], ["Pd", "2d", "1/3", "2/3", 0.75], ["H", "6h", 0.8312, 0.6624, 0.25]], "relaxed_in": "r²SCAN", "starting_structure": "a measured one from the Crystallography Open Database"}, "values": {"gap_slope_with_pressure_meV_per_GPa": 27.6, "gap_slope_with_log_volume_eV": -1.06, "least_direct_gap_slope_with_log_volume_eV": -1.34, "hydrostatic_bulk_modulus_GPa": 38.3}, "ground_state": {"method": "r²SCAN", "program": "dft", "energy_above_hull_meV_per_atom": 0, "band_gap_eV": 1.84, "magnetic_order": "none"}, "notes_on_the_results": {"notes": ["With 2% less and more volume (steps of 0.02 in ln V), and the shape and atoms relaxed, the pressure changes by +0.80 and −0.73 GPa, which is a bulk modulus of 38.3 GPa. Each 1% of volume changes a by 0.33% and c by 0.34%.", "The r²SCAN gap changes by +21 meV when squeezed and by −21 meV when stretched, so dE/d ln V is −1.06 eV and dE/dP is 27.6 meV per GPa.", "The least direct gap changes by +27 meV when squeezed and by −27 meV when stretched, so its dE/d ln V is −1.34 eV and its dE/dP is 35.1 meV per GPa."]}, "run_times": {"this_property": ["r²SCAN relaxation in a fixed cell, 5 runs (12 atoms, 6×6×6 k-mesh): from 6 s (1 step) to 10 s (3 steps) on 16 vCPUs (AMD EPYC), summing to 40 s.", "r²SCAN single point with band energies, 3 runs (12 atoms, 4×4×4 k-mesh): from 9 s (bands at 42 k-points) to 10 s (bands at 41 k-points) on 4 vCPUs (AMD EPYC), summing to 28 s.", "Together these used 13 vCPU-minutes."]}}